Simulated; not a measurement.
{"film": "Mo3Si", "face": "Mo₃Si(110)", "precursor": "Mo(C6H6)2", "co_reactants": ["SiH3N(CH3)2"], "abbreviations": {"C6H6": "benzene, C6H6"}, "about": "A calculated cycle of thermal atomic layer deposition (ALD), in growth on one face of the film itself, so it says nothing of nucleation on another material. Its values are calculated, and use a measurement only where they say so. The precursor and the process may never have been tried, and volatility wasn't calculated. * marks an adsorbed species, (g) a gas and (s) a solid. Formulas show which atoms are joined, and no multiple bonds.", "caveat": "In rev-vdW-DF2's tests of this slab with Cl, CO and an adatom, a finer k-mesh than the energies' moved an energy of adsorption by up to 0.008 eV (0.5%), a wider cell (where the site was the same) by 0.005 eV (0.3%), and more held layers by 0.05 eV (3.1%), where the percentages are of those energies' mean size.", "series": ["Thermal ALD on Mo₃Si(110) with SiH3N(CH3)2, in which the metal's precursor changes", "Thermal ALD on Mo₃Si(110) from Mo(C6H6)2, in which the co-reactant changes", "Thermal ALD from Mo(C6H6)2 and SiH3N(CH3)2, in which the film or its face changes"], "conditions": "Mo(C6H6)2 at 10 Pa for 2 s, then SiH3N(CH3)2 at 100 Pa for 10 s, each followed by 5 s in vacuum.", "method": {"slab": "The slab was cut from the crystal at rev-vdW-DF2's lattice (a = 4.891 Å), and is 6.7 Å thick, with its lowest 44% of atoms held and Si outermost. In rev-vdW-DF2 it had the lowest surface energy of 15 endings of 5 low-index faces that aren't polar, each in its smallest cell, at chemical potentials midway between those of the film's equilibria with its two neighbouring solids.", "dft": "Plane-wave PAW DFT in our DFT code. Each adsorbed fragment and each step was calculated alone on a slab about 11 to 14 Å wide. Learned potentials proposed poses and paths, and rev-vdW-DF2 gave the structures and the adsorbates' harmonic vibrations. r²SCAN+rVV10, optB88-vdW and RPBE are single points on those. optB88-vdW is close kin to rev-vdW-DF2, so their agreement shows little. RPBE has no dispersion, and can leave a molecule unbound on those structures, which acts as a false barrier to its landing, so its kinetics means little for bulky precursors.", "network": "The steps were listed by rule: the loss of each ligand, the scissions of small fragments, chosen transfers of H and of ligands, and the ways to volatile products. A step outside that list may be faster. A metal complex or silane that any of our cycles doses is taken only in the pose in which it lands, even where a step makes it on the face. Some have a form that is lower by 0.2 to about 2 eV, so such a step can be far too slow. A larger ligand breaks down only by the one or two routes that a rough search with the learned potential PET-MAD found easiest, and takes H in one order. That choice matters: for one Ru precursor, adding other cycles' carbon fragments cut the growth 7 to 600 times, and the precursor's own deposition thousands of times.", "rates": "Harmonic transition-state theory, on the adsorbates' own modes less a saddle's lowest, with those under 50 cm⁻¹ raised to that, and ideal gases with their full entropy. There's no tunnelling, and equivalent paths count once. Diffusion and a molecule's landing in its adsorbed state are assumed to have no barrier. An atom joins or leaves a solid, with no barrier, as a bare adatom. On a flat face a lone one usually lies well above the solid, so the last ligand may leave more easily at a real step or island. A metal atom can also do so with one of the face's O, as at a kink, and in a further run with one halogen. Either can give etching, which may or may not be real. Where DFT's layers of a compound film's own elements, or of Al or Zn, gather into islands, atoms also pass straight between those and the solids, which can speed etching as well as growth, though a step's values are a lone adatom's. Other atoms first have to leave theirs.", "simulation": "Our own mean-field rate equations, with 15 sites a nm² and nothing fitted to measurements, ran from the clean face for up to 100 cycles. Residues can go on building up for thousands, so even a growth that isn't marked as still changing may later fall, or stop. By-products never return, one with a metal, Si or B but no C or H leaves no faster than its vapour pressure in that functional allows (where it isn't also a reactant, and the calculated solids and 100 Pa of O2 can make it up; RPBE's is often many powers of ten above the others', and can give false etching), and the face keeps its structure. In a cycle, residues stay on top and block the face, and a solid that their chemical potentials favour is only noted. The precursor was also run by itself, on the steps that all its cycles on this face share, and once more with its metal's carbides, nitrides, oxides and phosphides free to grow and one atomic layer of the film within reach. Any carbon of its own can also become graphite, with no barrier, in a third such run, and in no other. In those three its own O, and its N except on a nitride, are crowded as its other fragments are. No other solid has a surface of its own, so the model can miss the growth of an oxide that ends a real window. The cycles ended sooner only where they repeated exactly, or were very slow to integrate. Any others are marked as still changing if their deposit varied by over 5% plus 0.005 atoms a nm² in the last 30, unless they swing. A swing's mean can depend on the time steps. The metal and each calculated compound of the film's two elements can grow, with no barrier to nucleation or to mixing, though a bare metal atom reaches a compound only through its pure solid, and one atomic layer of the earlier film can react in each cycle, or in the whole of a reactant's run by itself. Many windows rest on that depth. Si or B that nothing takes up stays adsorbed, so its dose limits itself by assumption. Bare foreign adatoms that are under 1e-20 a site name no solid, unless the face also holds islands of them, or bare carbon chains.", "crowding": "A fragment's binding weakens as in DFT's layers of it, or of one with the same two or more atoms other than H, and steeply beyond the densest, which a small cell can make too sharp for a large ligand. Any other, and NH3, is raised by the layer's spreading pressure times its van der Waals footprint, and if it's volatile by at most its binding. Any attraction in DFT's layers is left out, unless single atoms gather into islands. A gas with a calculated vapour pressure counts as volatile above 1e-4 Pa, a sharp switch that can itself start or stop the growth. Only this cycle's own layers lend their curves, so another cycle on this face may crowd the same fragment differently. A molecule that may lie on top of the layer takes almost no room, so one that evaporates slowly can pile up past a layer. A metal complex's saddle is raised as its reactants are, and any other by the mean of its two sides. There are no hydrogen bonds between unlike species, so NH3 and H2O are hindered too much. In 5678 of our rev-vdW-DF2 calculations of a fragment or a saddle in a layer of another, made after this rule was chosen, the mean rise was 0.52 eV, and 0.80 eV by this rule, whose mean error was 0.50 eV (77% of the rises' mean size). 40% of those layers were of O, CO, Cl or F, and 75% on pure metals. A full layer can jam, since a step's products need their whole size in it, which can give a false lack of growth. Growth can be very sensitive to those sizes: making one residue 7% smaller cut one cycle's a hundredfold, and giving fragments that differ only in H their own sizes, in place of one, moved some onsets by over 200 K, in several functionals alike. The model also assumes that H crowds only H, that bare metal atoms crowd only each other, that a co-reactant's own O, N, halogen, Si, B, Al or Zn species crowd only each other (but for O beside a halide or oxide precursor), and that all the rest crowd each other. In DFT's layers those groups do crowd each other. The assumption stands in for a real layer's defects and for reactions on top of it, so the groups' amounts can add up to more than a real face holds. One further run has a single group. Where a layer was calculated in two cells, and its lone fragment binds more strongly in the wider one than in the narrower, that gain is left out, as is any smaller repulsion."}, "checks_against_measurements": ["This model missed our pass mark against published processes (70% of each outcome right, and temperatures within 50 K, better than guessing their median and 75% in order). So did an earlier version, whose cases guided its changes. It ran at its own doses, on flat faces, and is fitted to no case, but wasn't built blind to any. Growth counted, self-limited or not, at any temperature that the paper tried, unless one foreign solid stayed favoured. The figures are rev-vdW-DF2's. Its new cases are too few for a pass. Of 6 processes that grew the metal, it grew it in 3, but all of those are just old cases with one more dose. In 6 that grew an oxide or a nitride, it grew no metal, but nothing else either. For 7 precursors, its temperatures of decomposition were a mean 219 K from the published ones (42% of the absolute temperature; +162 K with its sign), or 120 K (23%; +40 K) if their carbon can become graphite, against 85 K for guessing their median. Many of the published ones are only upper bounds, and one is disputed. On the old cases, which are no test of the changes, it grew the metal in 19 of the 24 that did (RPBE in 4, and rev-vdW-DF2 in 2 if every adsorbate crowds every other), and wrongly in 3 of the 11 that didn't. It was off by 78 K (16%; +58 K) in 18 lowest reported temperatures of growth, against 47 K for guessing, and by 267 K (50%; +255 K) in 8 of decomposition, or 126 K (24%; +37 K) with graphite, against 86 K. Temperatures outside 50 to 650 °C count as those ends, and without graphite 9 of the 15 precursors didn't decompose below 650 °C. Most of the processes that grew the metal burn the ligands of Ru, Rh or Ir, and none confirms the model's growth from a chloride, or of a silicide or an aluminide.", "Against the tabulated enthalpies of 26 whole reactions of 12 precursors (halides, carbonyls and RuO₄), for each molecule of precursor, the mean absolute error was 1.57 eV (47% of the mean size) in rev-vdW-DF2, 1.59 (47%) in r²SCAN+rVV10, 1.94 (57%) in optB88-vdW and 1.76 (52%) in RPBE. Every one was too far uphill in every method, so the methods' spread doesn't show this error. VASP repeated three of them in all but RPBE, and was a further 0.05 to 0.36 eV uphill (2% to 13% of the error). In rev-vdW-DF2, 93 differences between them of over 0.3 eV (5.1 on average) were 15% off, and 95% had the right sign. So rev-vdW-DF2 missed our pass mark (0.5 eV and 15%). For 3 that burn two precursors' ligands, the mean absolute error was 5.53 eV (8.9% of the mean size) in rev-vdW-DF2, 4.46 (7.1%) in r²SCAN+rVV10, 5.67 (9.1%) in optB88-vdW and 4.88 (7.8%) in RPBE. So rev-vdW-DF2 missed our pass mark (the same).", "Against 15 barriers of small molecules on Ru, Rh, Ir and NiAl, derived from measurements (three are those of functionals that match molecular beams, one of them RPBE), the mean absolute error was 0.41 eV (46% of the mean size) in rev-vdW-DF2, 0.50 (55%) in r²SCAN+rVV10, 0.35 (39%) in optB88-vdW and 0.16 (18%) in RPBE. On average rev-vdW-DF2 put the 7 from the gas 0.56 eV (77%) too low, the 5 splittings on the surface 0.29 eV (31%) too low and the 3 recombinations 0.28 eV (22%) too high. In rev-vdW-DF2, 29 differences between them of over 0.2 eV (0.87 on average) were 58% off, and 86% had the right sign. So rev-vdW-DF2 missed our pass mark (0.2 eV and 25%, with differences under 50% off and 85% right in sign). RPBE met it. Trends between faces are barely tested. No measured case had a halogen, a precursor or a large ligand, or was on Mo or a silicide.", "Against 9 binding energies of H, O and small molecules on Ru, Rh and Ir, derived from measurements, the mean absolute error was 0.33 eV (29% of the mean size) in rev-vdW-DF2, 0.49 (43%) in r²SCAN+rVV10, 0.33 (29%) in optB88-vdW and 0.29 (25%) in RPBE. In rev-vdW-DF2, all of them were too strong. RPBE's error is mostly that of NH₃ and two alkanes, which it binds too weakly or not at all. In rev-vdW-DF2, 7 differences between them of over 0.2 eV (0.61 on average) were 25% off, and 100% had the right sign. So rev-vdW-DF2 missed our pass mark (0.2 eV and 25%, with differences under 50% off and 85% right in sign). Trends between faces are barely tested. No measured case had a halogen, a precursor or a large ligand, or was on Mo or a compound."], "this_network": {"fragments": 77, "steps": {"with a saddle": 106, "with no saddle on their lowest proposed path": 1, "with an estimated top": 1}, "layers": 16}, "how_steps_are_given": "Each functional's list is the reaction energy and the barrier (electronic, in eV), and log10 of the rate constant per second at 200, 300 and 400 °C. All are for the bare face, and count from reactants that lie apart, so crowding changes them. A rate is the constant times each reactant's coverage, and a landing's is for one site at its dose's pressure. The bonds and the prefactor are rev-vdW-DF2's, and the prefactor goes with the electronic barrier at 300 °C. The lists of fastest steps rank only scissions, chosen transfers and desorption, and not additions or most other reverse steps, which may be faster.", "cycle": {"simulation": "rev-vdW-DF2's at 400 °C", "outcome": "no growth of Mo3Si, with solid C favoured", "route": "A closed route for one unit of film, which doesn't run at any useful rate. It's pieced together from the commonest steps in any of that simulation's cycles, with a preference for taking up a co-reactant and for ordinary by-products.", "net": {"reaction": "3 Mo(C6H6)2(g) + SiH3N(CH3)2(g) → Mo3Si(s) + 6 C6H6(g) + CH3NCH2(g) + 2 H2(g)", "electronic energy, and free energy at 200, 300 and 400 °C with each gas at 1 bar, in eV": {"rev-vdW-DF2": [-4.37, -8.03, -8.74, -9.45], "r²SCAN+rVV10": [-4.28, -7.93, -8.64, -9.35], "optB88-vdW": [-4.45, -8.1, -8.81, -9.52], "RPBE": [-5.55, -9.2, -9.91, -10.63]}, "agreement": "The functionals agree on the sign at 300 °C, where they differ by up to 1.27 eV, or 14% of its mean size.", "by_other_methods": {"about": "Enthalpy at 298 K, partly from measurement. The gases and the solid's free atoms are in each method, in Gaussians, with rev-vdW-DF2's vibrations. The atoms condense by their elements' measured enthalpies of sublimation (CRC Handbook, 2000), and a compound forms from its elements in rev-vdW-DF2. It has no spin–orbit coupling, whose lowering of a heavy atom would put deposition further downhill. No rate or simulation uses it. Against the tabulated enthalpies of 12 reductions of gaseous halides and oxides by H₂, the mean absolute error was 0.46 eV (20% of the mean size) in ωB97M-V, 0.55 (23%) in ωB97M(2) and 0.35 (15%) in CCSD(T). So ωB97M-V missed our pass mark (0.5 eV and 15%). On the 26 reactions by which the slabs' methods were checked, the mean absolute error was 0.72 eV (21% of the mean size) in ωB97M-V, 0.85 (25%) in ωB97M(2) and 0.32 (9.4%) in CCSD(T). On the 3 that burn ligands, the mean absolute error was 1.68 eV (2.7% of the mean size) in ωB97M-V, 1.68 (2.7%) in ωB97M(2) and 0.32 (2.1%) in CCSD(T) (on the 1 that gave a value). No scored case had Rh or Ir.", "enthalpy_at_25_°C_eV": {"CCSD(T)": -5.08, "ωB97M-V": -6.46, "ωB97M(2)": -3.85}}}, "doses": [{"dose": "Mo(C6H6)2", "sum": "3 Mo(C6H6)2(g) + 6 C2* + Si* → Mo3Si(s) + 8 cyclo[CCCHCHCHCH]* + 2 H2(g)", "steps": [{"step": "Mo(C6H6)2(g) → Mo(C6H6)2*", "times": "3", "rev-vdW-DF2": [-0.96, 0.0, 3.7, 3.7, 3.6], "r²SCAN+rVV10": [-1.09, 0.0, 3.7, 3.7, 3.6], "optB88-vdW": [-1.08, 0.0, 3.7, 3.7, 3.6], "RPBE": [-0.01, 0.0, -0.4, -0.1, 0.1]}, {"step": "Mo(C6H6)2* → Mo(cyclo[CCHCHCHCHCH])(C6H6)* + H*", "times": "3", "rev-vdW-DF2": [-1.42, 0.62, 6.7, 7.7, 8.4], "r²SCAN+rVV10": [-1.4, 0.68, 6.1, 7.2, 7.9], "optB88-vdW": [-1.35, 0.7, 5.9, 7.0, 7.8], "RPBE": [-0.58, 1.02, 2.5, 4.2, 5.4], "bonds_at_the_saddle": "C–H 1.49 Å", "log10_prefactor": 13.2}, {"step": "Mo(cyclo[CCHCHCHCHCH])(C6H6)* → Mo(C6H6)* + cyclo[CCHCHCHCHCH]*", "times": "3", "rev-vdW-DF2": [-0.59, 0.44, 8.1, 8.9, 9.5], "r²SCAN+rVV10": [-0.62, 0.37, 8.8, 9.5, 10.0], "optB88-vdW": [-0.45, 0.43, 8.2, 8.9, 9.5], "RPBE": [-0.43, 0.3, 9.5, 10.1, 10.5], "bonds_at_the_saddle": "Mo–C 3.04 Å", "log10_prefactor": 12.7}, {"step": "Mo(C6H6)* → Mo(cyclo[CCHCHCHCHCH])* + H*", "times": "3", "rev-vdW-DF2": [0.54, 1.67, -3.7, -0.9, 1.1], "r²SCAN+rVV10": [0.52, 1.75, -4.6, -1.6, 0.5], "optB88-vdW": [0.63, 1.75, -4.6, -1.6, 0.5], "RPBE": [0.8, 1.85, -5.6, -2.5, -0.2], "bonds_at_the_saddle": "C–H 1.77 Å", "log10_prefactor": 13.8}, {"step": "Mo(cyclo[CCHCHCHCHCH])* → Mo* + cyclo[CCHCHCHCHCH]*", "times": "3", "note": "Its lowest proposed path had no saddle. Any further barrier is the height of a pose on that path over the lowest one.", "rev-vdW-DF2": [1.49, 1.56, -2.1, 0.9, 3.1], "r²SCAN+rVV10": [1.64, 1.7, -3.5, -0.2, 2.1], "optB88-vdW": [1.39, 1.39, -0.6, 2.0, 3.9], "RPBE": [1.49, 1.49, -1.6, 1.2, 3.2], "log10_prefactor": 14.7}, {"step": "cyclo[CCHCHCHCHCH]* → cyclo[CCCHCHCHCH]* + H*", "times": "6", "rev-vdW-DF2": [0.37, 0.78, 6.4, 7.7, 8.5], "r²SCAN+rVV10": [0.4, 0.85, 5.7, 7.1, 8.0], "optB88-vdW": [0.41, 0.81, 6.1, 7.4, 8.3], "RPBE": [0.28, 0.66, 7.7, 8.8, 9.5], "bonds_at_the_saddle": "C–H 1.62 Å", "log10_prefactor": 14.5}, {"step": "C2* + H* → CHC*", "times": "4", "rev-vdW-DF2": [-0.51, 0.44, 8.7, 9.5, 10.1], "r²SCAN+rVV10": [-0.48, 0.51, 7.9, 8.9, 9.5], "optB88-vdW": [-0.56, 0.42, 8.9, 9.6, 10.2], "RPBE": [-0.61, 0.41, 9.1, 9.8, 10.3], "bonds_at_the_saddle": "C–H 1.53 Å", "log10_prefactor": 13.4}, {"step": "C2* → 2 C*", "times": "2", "rev-vdW-DF2": [1.4, 1.71, -4.6, -1.5, 0.6], "r²SCAN+rVV10": [1.55, 1.89, -6.5, -3.1, -0.7], "optB88-vdW": [1.43, 1.79, -5.4, -2.2, 0.1], "RPBE": [1.37, 1.66, -4.1, -1.1, 1.0], "bonds_at_the_saddle": "C–C 2.10 Å", "log10_prefactor": 13.5}, {"step": "C* + H* → CH*", "times": "4", "rev-vdW-DF2": [-1.02, 0.28, 10.7, 11.2, 11.6], "r²SCAN+rVV10": [-1.06, 0.35, 9.9, 10.5, 11.0], "optB88-vdW": [-1.1, 0.25, 11.1, 11.5, 11.8], "RPBE": [-1.14, 0.27, 10.8, 11.3, 11.6], "bonds_at_the_saddle": "C–H 1.61 Å", "log10_prefactor": 13.7}, {"step": "CHC* + CH* → CHCHC*", "times": "4", "rev-vdW-DF2": [-0.94, 0.75, 4.9, 6.3, 7.3], "r²SCAN+rVV10": [-1.03, 0.81, 4.3, 5.8, 6.9], "optB88-vdW": [-0.99, 0.72, 5.3, 6.6, 7.6], "RPBE": [-1.08, 0.65, 6.0, 7.2, 8.1], "bonds_at_the_saddle": "C–C 2.08 Å", "log10_prefactor": 12.9}, {"step": "2 CHCHC* → CCHCHCHCHC*", "times": "2", "rev-vdW-DF2": [0.58, 1.73, -5.3, -2.1, 0.1], "r²SCAN+rVV10": [0.68, 1.81, -6.2, -2.9, -0.5], "optB88-vdW": [0.69, 1.74, -5.5, -2.2, 0.0], "RPBE": [0.74, 1.75, -5.5, -2.3, 0.0], "bonds_at_the_saddle": "C–C 2.10 Å", "log10_prefactor": 13.0}, {"step": "CCHCHCHCHC* → cyclo[CCCHCHCHCH]*", "times": "2", "rev-vdW-DF2": [-0.32, 1.13, 2.3, 4.5, 6.1], "r²SCAN+rVV10": [-0.36, 1.24, 1.2, 3.6, 5.3], "optB88-vdW": [-0.56, 0.96, 4.2, 6.1, 7.4], "RPBE": [-0.91, 0.63, 7.7, 8.9, 9.8], "bonds_at_the_saddle": "C–C 2.20 Å", "log10_prefactor": 14.5}, {"step": "2 H* → H2*", "times": "2", "rev-vdW-DF2": [-0.2, 0.04, 13.0, 13.1, 13.1], "r²SCAN+rVV10": [-0.16, 0.1, 13.0, 13.1, 13.1], "optB88-vdW": [-0.27, 0.0, 13.0, 13.1, 13.1], "RPBE": [-0.3, 0.0, 13.0, 13.1, 13.1], "bonds_at_the_saddle": "H–H 1.39 Å", "log10_prefactor": 13.4}, {"step": "H2* → H2(g)", "times": "2", "rev-vdW-DF2": [0.38, 0.38, 11.6, 12.2, 12.5], "r²SCAN+rVV10": [0.45, 0.45, 10.9, 11.5, 12.0], "optB88-vdW": [0.32, 0.32, 12.2, 12.6, 12.9], "RPBE": [0.16, 0.16, 13.0, 13.1, 13.1], "log10_prefactor": 15.5}, {"step": "Mo* → Mo(s)", "times": "3", "reaction_energy_eV": {"rev-vdW-DF2": -1.19, "r²SCAN+rVV10": -1.27, "optB88-vdW": -1.19, "RPBE": -1.09}}, {"step": "3 Mo(s) + Si* → Mo3Si(s)", "reaction_energy_eV": {"rev-vdW-DF2": -0.87, "r²SCAN+rVV10": -1.03, "optB88-vdW": -0.8, "RPBE": -0.95}}]}, {"dose": "SiH3N(CH3)2", "sum": "SiH3N(CH3)2(g) + 8 cyclo[CCCHCHCHCH]* → 6 C6H6(g) + CH3NCH2(g) + 6 C2* + Si*", "steps": [{"step": "cyclo[CCCHCHCHCH]* → CCHCHCHCHC*", "times": "2", "rev-vdW-DF2": [0.32, 1.45, -1.4, 1.2, 3.1], "r²SCAN+rVV10": [0.36, 1.59, -2.9, 0.0, 2.0], "optB88-vdW": [0.56, 1.52, -2.1, 0.7, 2.6], "RPBE": [0.91, 1.54, -2.3, 0.5, 2.4], "bonds_at_the_saddle": "C–C 2.20 Å", "log10_prefactor": 14.0}, {"step": "SiH3N(CH3)2(g) → SiH3N(CH3)2*", "rev-vdW-DF2": [-2.26, 0.0, 5.0, 4.9, 4.9], "r²SCAN+rVV10": [-2.46, 0.0, 5.0, 4.9, 4.9], "optB88-vdW": [-2.1, 0.0, 5.0, 4.9, 4.9], "RPBE": [-1.1, 0.0, 5.0, 4.9, 4.9]}, {"step": "CCHCHCHCHC* → 2 CHCHC*", "times": "2", "rev-vdW-DF2": [-0.58, 1.14, 1.2, 3.3, 4.8], "r²SCAN+rVV10": [-0.68, 1.13, 1.3, 3.4, 4.8], "optB88-vdW": [-0.69, 1.05, 2.2, 4.1, 5.5], "RPBE": [-0.74, 1.01, 2.6, 4.5, 5.8], "bonds_at_the_saddle": "C–C 2.10 Å", "log10_prefactor": 13.3}, {"step": "SiH3N(CH3)2* → SiH2N(CH3)2* + H*", "rev-vdW-DF2": [0.24, 0.24, 10.7, 11.2, 11.5], "r²SCAN+rVV10": [0.29, 0.29, 10.2, 10.8, 11.2], "optB88-vdW": [0.26, 0.26, 10.5, 11.0, 11.4], "RPBE": [0.28, 0.28, 10.3, 10.9, 11.3], "bonds_at_the_saddle": "Si–H 2.33 Å", "log10_prefactor": 13.3}, {"step": "SiH2N(CH3)2* → SiHN(CH3)2* + H*", "rev-vdW-DF2": [0.35, 0.35, 9.4, 10.1, 10.6], "r²SCAN+rVV10": [0.38, 0.38, 9.0, 9.8, 10.3], "optB88-vdW": [0.36, 0.36, 9.2, 10.0, 10.5], "RPBE": [0.46, 0.46, 8.2, 9.1, 9.7], "bonds_at_the_saddle": "Si–H 2.53 Å", "log10_prefactor": 13.1}, {"step": "SiHN(CH3)2* → SiN(CH3)2* + H*", "rev-vdW-DF2": [0.27, 0.28, 10.6, 11.1, 11.5], "r²SCAN+rVV10": [0.28, 0.28, 10.5, 11.0, 11.4], "optB88-vdW": [0.44, 0.44, 8.8, 9.6, 10.2], "RPBE": [0.31, 0.31, 10.1, 10.8, 11.2], "bonds_at_the_saddle": "Si–H 2.46 Å", "log10_prefactor": 13.6}, {"step": "SiN(CH3)2* → N(CH3)2* + Si*", "rev-vdW-DF2": [-0.09, 0.21, 11.5, 11.9, 12.1], "r²SCAN+rVV10": [-0.09, 0.24, 11.2, 11.6, 11.9], "optB88-vdW": [-0.08, 0.2, 11.6, 12.0, 12.2], "RPBE": [-0.01, 0.14, 12.3, 12.5, 12.7], "bonds_at_the_saddle": "N–Si 2.77 Å", "log10_prefactor": 13.8}, {"step": "N(CH3)2* → CH3NCH2* + H*", "rev-vdW-DF2": [0.37, 0.94, 4.1, 5.6, 6.6], "r²SCAN+rVV10": [0.41, 1.01, 3.3, 5.0, 6.1], "optB88-vdW": [0.44, 1.02, 3.2, 4.9, 6.1], "RPBE": [0.55, 1.06, 2.8, 4.6, 5.8], "bonds_at_the_saddle": "C–H 1.56 Å", "log10_prefactor": 13.9}, {"step": "CH3NCH2* → CH3NCH2(g)", "rev-vdW-DF2": [1.68, 1.68, 1.1, 4.0, 6.1], "r²SCAN+rVV10": [1.74, 1.74, 0.4, 3.5, 5.6], "optB88-vdW": [1.66, 1.66, 1.2, 4.1, 6.2], "RPBE": [0.68, 0.68, 11.7, 12.8, 13.1], "log10_prefactor": 18.8}, {"step": "CHCHC* → CHC* + CH*", "times": "4", "rev-vdW-DF2": [0.94, 1.69, -3.6, -0.6, 1.5], "r²SCAN+rVV10": [1.03, 1.84, -5.2, -1.9, 0.4], "optB88-vdW": [0.99, 1.7, -3.8, -0.7, 1.4], "RPBE": [1.08, 1.73, -4.1, -1.0, 1.2], "bonds_at_the_saddle": "C–C 2.08 Å", "log10_prefactor": 14.2}, {"step": "CHC* → C2* + H*", "times": "4", "rev-vdW-DF2": [0.51, 0.95, 4.4, 6.0, 7.1], "r²SCAN+rVV10": [0.48, 0.99, 4.0, 5.6, 6.8], "optB88-vdW": [0.56, 0.98, 4.1, 5.7, 6.9], "RPBE": [0.61, 1.02, 3.7, 5.4, 6.6], "bonds_at_the_saddle": "C–H 1.53 Å", "log10_prefactor": 14.3}, {"step": "CH* → C* + H*", "times": "4", "rev-vdW-DF2": [1.02, 1.3, 0.4, 2.7, 4.3], "r²SCAN+rVV10": [1.06, 1.41, -0.7, 1.7, 3.4], "optB88-vdW": [1.1, 1.34, 0.0, 2.3, 3.9], "RPBE": [1.14, 1.41, -0.7, 1.8, 3.5], "bonds_at_the_saddle": "C–H 1.61 Å", "log10_prefactor": 14.1}, {"step": "cyclo[CCCHCHCHCH]* + H* → cyclo[CCHCHCHCHCH]*", "times": "6", "rev-vdW-DF2": [-0.37, 0.4, 9.1, 9.9, 10.4], "r²SCAN+rVV10": [-0.4, 0.45, 8.7, 9.5, 10.1], "optB88-vdW": [-0.41, 0.4, 9.2, 9.9, 10.4], "RPBE": [-0.28, 0.38, 9.4, 10.1, 10.6], "bonds_at_the_saddle": "C–H 1.62 Å", "log10_prefactor": 13.4}, {"step": "cyclo[CCHCHCHCHCH]* + H* → C6H6*", "times": "6", "rev-vdW-DF2": [-0.2, 0.81, 5.2, 6.7, 7.8], "r²SCAN+rVV10": [-0.2, 0.91, 4.2, 5.9, 7.1], "optB88-vdW": [-0.38, 0.71, 6.2, 7.6, 8.5], "RPBE": [-0.76, 0.3, 10.6, 11.2, 11.6], "bonds_at_the_saddle": "C–H 1.73 Å", "log10_prefactor": 13.8}, {"step": "C6H6* → C6H6(g)", "times": "6", "rev-vdW-DF2": [0.53, 0.53, 10.2, 11.0, 11.5], "r²SCAN+rVV10": [0.58, 0.58, 9.6, 10.5, 11.1], "optB88-vdW": [0.62, 0.62, 9.2, 10.2, 10.8], "RPBE": [-0.25, 0.0, 13.0, 13.1, 13.1], "log10_prefactor": 15.6}, {"step": "2 C* → C2*", "times": "2", "rev-vdW-DF2": [-1.4, 0.31, 9.8, 10.4, 10.8], "r²SCAN+rVV10": [-1.55, 0.33, 9.6, 10.2, 10.6], "optB88-vdW": [-1.43, 0.35, 9.4, 10.0, 10.5], "RPBE": [-1.37, 0.29, 10.0, 10.5, 10.9], "bonds_at_the_saddle": "C–C 2.10 Å", "log10_prefactor": 13.1}]}]}, "competing_reactions": {"fastest_steps_of_each_reactant_and_ligand": {"Mo(C6H6)2*": [{"step": "Mo(C6H6)2* → Mo(C6H6)2(g)", "rev-vdW-DF2": [0.96, 0.96, 7.0, 8.5, 9.6], "r²SCAN+rVV10": [1.09, 1.09, 5.6, 7.4, 8.6], "optB88-vdW": [1.08, 1.08, 5.7, 7.5, 8.7], "RPBE": [0.01, 0.01, 13.0, 13.1, 13.1], "log10_prefactor": 17.0}, {"step": "Mo(C6H6)2* → Mo(cyclo[CCHCHCHCHCH])(C6H6)* + H*", "values": "as above"}, {"step": "Mo(C6H6)2* → Mo(C6H6)* + C6H6*", "note": "Its top isn't a converged saddle, but is held where a learned potential's was.", "rev-vdW-DF2": [-2.21, -9.8, -5.6, -2.7], "r²SCAN+rVV10": [-2.22, 2.35, -10.8, -6.5, -3.5], "optB88-vdW": [-2.18, 2.22, -9.4, -5.3, -2.5], "RPBE": [-1.77, 2.04, -7.5, -3.8, -1.2], "log10_prefactor": 14.2}], "SiH3N(CH3)2*": [{"step": "SiH3N(CH3)2* → SiH2N(CH3)2* + H*", "values": "as above"}, {"step": "SiH3N(CH3)2* → N(CH3)2* + SiH3*", "rev-vdW-DF2": [0.44, 1.54, -1.8, 1.0, 2.9], "r²SCAN+rVV10": [0.49, 1.66, -3.1, -0.1, 2.0], "optB88-vdW": [0.46, 1.52, -1.7, 1.1, 3.0], "RPBE": [0.46, 1.6, -2.4, 0.4, 2.5], "bonds_at_the_saddle": "N–Si 3.22 Å", "log10_prefactor": 14.5}, {"step": "SiH3N(CH3)2* → SiH3N(CH3)2(g)", "rev-vdW-DF2": [2.26, 2.26, -4.4, -0.3, 2.5], "r²SCAN+rVV10": [2.46, 2.46, -6.5, -2.0, 1.1], "optB88-vdW": [2.1, 2.1, -2.6, 1.1, 3.8], "RPBE": [1.1, 1.1, 7.9, 9.9, 11.2], "log10_prefactor": 19.6}], "C6H6*": [{"step": "C6H6* → C6H6(g)", "values": "as above"}, {"step": "C6H6* → cyclo[CCHCHCHCHCH]* + H*", "rev-vdW-DF2": [0.2, 1.01, 3.0, 4.6, 5.7], "r²SCAN+rVV10": [0.2, 1.11, 1.9, 3.7, 5.0], "optB88-vdW": [0.38, 1.09, 2.1, 3.8, 5.1], "RPBE": [0.76, 1.06, 2.4, 4.1, 5.3], "bonds_at_the_saddle": "C–H 1.73 Å", "log10_prefactor": 13.5}]}, "the_precursor_alone": {"about": "One dose and purge of the precursor on the clean face at 400 °C, in rev-vdW-DF2's simulation.", "gases_given_off_less_taken_up_per_nm2": {"H2(g)": 5.5, "Mo(C6H6)2(g)": -1.5, "C2H2(g)": 0.055}, "left_on_each_nm2": {"C2*": 3.8, "cyclo[CCCHCHCHCH]*": 1.7}, "one_of_its_routes": "Mo(C6H6)2(g) → Mo(s) + 2 cyclo[CCCHCHCHCH]* + 2 H2(g)", "steps": [{"step": "Mo(C6H6)2(g) → Mo(C6H6)2*", "values": "as above"}, {"step": "Mo(C6H6)2* → Mo(cyclo[CCHCHCHCHCH])(C6H6)* + H*", "values": "as above"}, {"step": "Mo(cyclo[CCHCHCHCHCH])(C6H6)* → Mo(C6H6)* + cyclo[CCHCHCHCHCH]*", "values": "as above"}, {"step": "Mo(C6H6)* → Mo(cyclo[CCHCHCHCHCH])* + H*", "values": "as above"}, {"step": "Mo(cyclo[CCHCHCHCHCH])* → Mo* + cyclo[CCHCHCHCHCH]*", "values": "as above"}, {"step": "cyclo[CCHCHCHCHCH]* → cyclo[CCCHCHCHCH]* + H*", "times": "2", "values": "as above"}, {"step": "2 H* → H2*", "times": "2", "values": "as above"}, {"step": "H2* → H2(g)", "times": "2", "values": "as above"}, {"step": "Mo* → Mo(s)", "values": "as above"}]}, "by_thermodynamics": {"about": "Each reactant's most favourable overall reaction by itself or with the film, whatever its rate, among the calculated solids and this network's gases, by rev-vdW-DF2's free energy at 300 °C.", "Mo(C6H6)2": {"reaction": "69/4 Mo3Si(s) + Mo(C6H6)2(g) → 23/4 Mo5Si3(s) + 12 Mo2C(s) + 6 H2(g)", "electronic energy, and free energy at 200, 300 and 400 °C with each gas at 1 bar, in eV": {"rev-vdW-DF2": [-4.71, -9.29, -9.92, -10.58], "r²SCAN+rVV10": [-2.77, -7.35, -7.99, -8.64], "optB88-vdW": [-4.64, -9.22, -9.86, -10.52], "RPBE": [-1.45, -6.02, -6.66, -7.32]}, "agreement": "The functionals agree on the sign at 300 °C, where they differ by up to 3.26 eV, or 38% of its mean size."}, "SiH3N(CH3)2": {"reaction": "53/16 Mo3Si(s) + SiH3N(CH3)2(g) → 19/16 Mo5Si3(s) + 1/4 Si3N4(s) + 2 Mo2C(s) + 9/2 H2(g)", "electronic energy, and free energy at 200, 300 and 400 °C with each gas at 1 bar, in eV": {"rev-vdW-DF2": [-1.66, -4.09, -4.44, -4.81], "r²SCAN+rVV10": [-1.33, -3.76, -4.12, -4.48], "optB88-vdW": [-1.66, -4.09, -4.44, -4.81], "RPBE": [-0.62, -3.06, -3.41, -3.78]}, "agreement": "The functionals agree on the sign at 300 °C, where they differ by up to 1.03 eV, or 25% of its mean size."}}, "decomposition_in_the_gas": {"method": "Single points in Gaussian bases in our DFT code, on PBE0-D3(BJ) structures, for the single steps that a search with the learned potential OrbMol-v2 found likeliest. Saddles have transition-state theory's rates, and bonds that break without one a ceiling, from rejoining at every collision. The rates are for 10 Pa of the vapour in 100 Pa of N2, and are forward ones alone, so less is lost where the products rejoin. Surfaces, chains and routes of several steps aren't counted, and can be far faster. Against 5 measured rates of silanes' and aluminium alkyls' eliminations at high pressure, the rates were off by a mean factor of 18.1 in ωB97M-V, 19.8 in PBE0-D3(BJ) and 86.0 in r²SCAN-D4. As free-energy barriers, in ωB97M-V, 8 differences between them of over 0.2 eV (0.68 on average) were 29% off, and 100% had the right sign. So ωB97M-V missed our pass mark (tenfold, with differences under 50% off and 85% right in sign). No transition metal's rate was checked, nor the slowing at low pressure. These rates aren't in the simulation.", "Mo(C6H6)2": {"fastest_at_400_°C": "Mo(C6H6)2 → Mo(C6H6) + C6H6", "doubts": ["Some of these results are doubtful; see the notes after them."], "log10 of a ceiling on the calculated channels' forward rate per second at 200, 300 and 400 °C": {"ωB97M-V": [-17.1, -10.8, -6.5], "PBE0-D3(BJ)": [-18.5, -12.0, -7.5], "r²SCAN-D4": [-19.0, -12.4, -7.8], "ωB97M(2)": [-22.4, -15.2, -10.2], "CCSD(T)": [-21.3, -14.3, -9.4]}, "notes_on_the_results": {"doubts": ["ωB97M-V's energy of Mo(C6H6)2 → Mo(C6H6) + C6H6 is 38 kJ/mol below CCSD(T)'s 370 (both electronic), so the main value is unsure."]}}, "SiH3N(CH3)2": {"fastest_at_400_°C": "SiH3N(CH3)2 → SiHN(CH3)2 + H2", "log10 of the calculated channels' forward rate per second at 200, 300 and 400 °C": {"ωB97M-V": [-14.8, -9.8, -6.3], "PBE0-D3(BJ)": [-13.4, -8.7, -5.3], "r²SCAN-D4": [-12.9, -8.3, -4.9], "ωB97M(2)": [-15.8, -10.6, -7.0], "CCSD(T)": [-15.0, -10.0, -6.5]}}}}, "simulated_growth": {"about": "Simulated every 25 °C. Growth is the metal's atoms a nm² in the last cycle, and counts from 0.15. It's unlimited, as in chemical vapour deposition, if it's over 30 or if a dose of the precursor by itself still deposits over a quarter as much after 200 to 1,900 s of it, on the shared steps, which lack any traps or routes that this cycle's add. That deposit may then still be changing, by tenfold or more. What one reactant deposits otherwise is named at about that share, and etching is a net loss of the metal. Such rates assume an endless supply of gas. Self-limited growth needn't be saturated, since the cycle may clear the residues that stop a reactant by itself. A window is where growth is self-limited, the metal's share of the deposit is within 9 at.% of the film's, the precursor doesn't go on depositing with its residues, and no foreign solid is named. One is named only if it's favoured at the end of every dose (in unlimited growth, of the precursor's), among the elements and the incomplete set of compounds, nearly all binary, that were calculated. The face also has to hold over one atom a nm² of each of its foreign elements, even if only in whole ligands, so a solid may be favoured within a window too. Of several, the one that gains most for each of its atoms is named, though another may be more stable. All four functionals put every checked deposition from a halide, a carbonyl or RuO4 too far uphill, by about half of its enthalpy's mean size, so a lack of growth, or etching, may be false even where they agree.", "doubt": "The precursor's carbon has no sink in the model's main runs, so any that stays shuts the face, and limits the growth by assumption. A lack of deposition by the precursor alone, or a window's upper end, is therefore no sign that it's stable. In the other limit, if its carbon can also become graphite with no barrier, which may be too easy, the precursor alone first goes on depositing at 300 °C in rev-vdW-DF2. Only bare C atoms and chains become graphite, so any other fragments can jam the face, and delay that by over 100 K. ", "rev-vdW-DF2": {"outcomes": {"50 °C": "no growth of Mo3Si, with solid SiC favoured", "75 to 150 °C": "no growth of Mo3Si, with solid Si3N4 favoured", "175 to 250 °C": "no growth of Mo3Si, with solid SiC favoured", "275 to 650 °C": "no growth of Mo3Si, with solid C favoured"}, "°C": [100, 150, 200, 250, 300, 350, 400], "Mo in a cycle": [0, 0, 0, 0, 0, 0, 0], "Si in a cycle": [0, 0, 0.0063, 0, 0, 0, 0], "Mo from the precursor alone, with no sink for its carbon": [0, 0, 0, 0.017, 0, 0, 0], "Mo from the precursor alone, if its residues can form solids, and its carbon graphite, with no barrier": [0, 0, 0, 0.017, 0.43, 2.1, 16], "still_changing_in_the_last_cycle": "225 °C", "C left in broken ligands by its first dose": [9.3, 9.3, 9.3, 9.8, 15, 19, 18], "at_400_°C_where_the_cycles_give_no_growth": {"left_on_each_nm2": {"Si*": 17, "C2*": 7.4}, "most_limiting_step": "C2H2* → C2H2(g), in the dose and purge of SiH3N(CH3)2. Its barrier on the bare face is 2.30 eV. Made ten times faster both ways, it raises the growth a few cycles later from 0.00012 to 0.00058, the most of 21 tried that pile up no residue. Over the last 20 of 200 more cycles the mean growth is 0.0004 with that haste, and 5.1e-05 without."}}, "r²SCAN+rVV10": {"outcomes": {"50 °C": "no growth of Mo3Si, with solid Si3N4 favoured", "75 to 100 °C": "no growth of Mo3Si, with solid SiC favoured", "125 to 225 °C": "no growth of Mo3Si, with solid Si3N4 favoured", "250 to 325 °C": "no growth of Mo3Si, with solid SiC favoured", "350 to 400 °C": "no growth of Mo3Si, with solid C favoured", "425 to 650 °C": "no growth of Mo3Si, with solid SiC favoured"}, "°C": [100, 150, 200, 250, 300, 350, 400], "Mo in a cycle": [0, 0, 0, 0, 0, 0, 0], "Si in a cycle": [0, 0, 0, 0, 0, 0, 0], "Mo from the precursor alone, with no sink for its carbon": [0, 0, 0, 0.0099, 0, 0, 0], "Mo from the precursor alone, if its residues can form solids, and its carbon graphite, with no barrier": [0, 0, 0, 0.0099, 0, 0.73, 2.7], "C left in broken ligands by its first dose": [9.3, 9.3, 9.3, 9.4, 11, 18, 18], "at_400_°C_where_the_cycles_give_no_growth": {"left_on_each_nm2": {"Si*": 18, "C2*": 7.4}}}, "optB88-vdW": {"outcomes": {"50 °C": "no growth of Mo3Si, with solid Si3N4 favoured", "75 °C": "no growth of Mo3Si, with solid SiC favoured", "100 to 200 °C": "no growth of Mo3Si, with solid Si3N4 favoured", "225 to 275 °C": "no growth of Mo3Si, with solid SiC favoured", "300 to 350 °C": "no growth of Mo3Si, with solid C favoured", "375 to 650 °C": "no growth of Mo3Si, with solid SiC favoured"}, "°C": [100, 150, 200, 250, 300, 350, 400], "Mo in a cycle": [0, 0, 0, 0, 0, 0, 0], "Si in a cycle": [0, 0, 0, 0, 0, 0, 0], "Mo from the precursor alone, with no sink for its carbon": [0, 0, 0, 0.0097, 0, 0, 0], "Mo from the precursor alone, if its residues can form solids, and its carbon graphite, with no barrier": [0, 0, 0, 0.0097, 0.069, 1.3, 4.4], "still_changing_in_the_last_cycle": "250 °C", "C left in broken ligands by its first dose": [9.3, 9.3, 9.3, 9.4, 11, 18, 18], "at_400_°C_where_the_cycles_give_no_growth": {"left_on_each_nm2": {"Si*": 16, "C2*": 7.4}, "most_limiting_step": "Mo(C6H6)2* → Mo(cyclo[CCHCHCHCHCH])(C6H6)* + H*, in the dose and purge of Mo(C6H6)2. Its barrier on the bare face is 0.70 eV. Made ten times faster both ways, it raises the growth a few cycles later from 0.00024 to 0.0018, the most of 19 tried that pile up no residue. Over the last 20 of 200 more cycles the mean growth is 0.0018 with that haste, and 0.0002 without."}}, "RPBE": {"outcomes": {"50 to 650 °C": "no growth of Mo3Si"}, "°C": [100, 150, 200, 250, 300, 350, 400], "Mo in a cycle": [0, 0, 0, 0, 0, 0, 0], "Si in a cycle": [0, 0, 0, 0, 0, 0, 0], "Mo from the precursor alone, with no sink for its carbon": [0, 0, 0, 0, 0, 0, 0], "Mo from the precursor alone, if its residues can form solids, and its carbon graphite, with no barrier": [0, 0, 0, 0, 0, 0, 0], "C left in broken ligands by its first dose": [0, 0, 0, 0, 0, 0, 0], "at_400_°C_where_the_cycles_give_no_growth": {"left_on_each_nm2": {"Si*": 12}, "most_limiting_step": "Mo(C6H6)2* → Mo(cyclo[CCHCHCHCHCH])(C6H6)* + H*, in the dose and purge of Mo(C6H6)2. Its barrier on the bare face is 1.02 eV. Made ten times faster both ways, it raises the growth a few cycles later from 6e-07 to 6e-06, the most of 25 tried that pile up no residue. Over the last 20 of 200 more cycles the mean growth is 6e-06 with that haste, and 6e-07 without."}}, "rev-vdW-DF2, if every adsorbate crowds every other": {"50 to 75 °C": "no growth of Mo3Si, with solid Si3N4 favoured", "100 to 250 °C": "no growth of Mo3Si", "275 °C": "no growth of Mo3Si, with solid SiC favoured", "300 to 325 °C": "no growth of Mo3Si, with solid C favoured", "350 to 650 °C": "no growth of Mo3Si"}}, "one_simulated_cycle": {"about": "Cycle 100 of rev-vdW-DF2's simulation at 400 °C, on each nm². Only the largest amounts are given.", "doses": [{"dose": "Mo(C6H6)2", "gases_given_off_less_taken_up": {}, "left_after_its_purge": {"Si*": 17, "C2*": 7.4}, "change_in_solids": {}}, {"dose": "SiH3N(CH3)2", "gases_given_off_less_taken_up": {"H2(g)": 0.0056}, "left_after_its_purge": {"Si*": 17, "C2*": 7.4}, "change_in_solids": {}}]}, "simulated_window_up_to_400_°C": {"rev-vdW-DF2": "none", "r²SCAN+rVV10": "none", "optB88-vdW": "none", "RPBE": "none", "agreement": "No functional has one.", "rev-vdW-DF2, if every adsorbate crowds every other": "none"}}